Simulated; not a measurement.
{"formula": "Cd2PbSiAs4", "space_group": "I-4", "property": "band gap", "method": {"name": "HSE06, without phonons or spin–orbit coupling, but for the values that name the coupling", "program": "dft", "known_error": "In our tests on 27 semiconductors to which it gave under 1 eV, HSE06 missed the measured gap by 0.2 eV on average."}, "notes": ["The change that spin–orbit coupling makes to the gap is from HSE06 made self-consistent with it.", "In our tests on 16 gaps under 4 eV, HSE06 with the coupling was 0.2 eV narrower than measured on average, and it can be 1 eV narrower in an ionic crystal."], "caution": "Some of these results are doubtful; see the notes after them.", "structure": {"cell": {"a": 6.029, "c": 11.663}, "sites": [["Cd", "2a", 0, 0, 0], ["Cd", "2c", 0, 0.5, 0.25], ["Pb", "2b", 0, 0, 0.5], ["Si", "2d", 0, 0.5, 0.75], ["As", "8g", 0.2231, 0.2655, 0.8636]], "relaxed_in": "r²SCAN+rVV10", "starting_structure": "a calculated one from the Open Quantum Materials Database"}, "values": {"band_gap_eV": 0.43, "gap_type": "direct", "valence_top_at": "Γ", "conduction_bottom_at": "Γ", "least_direct_gap_eV": 0.43, "band_gap_with_spin_orbit_eV": 0.3, "least_direct_gap_with_spin_orbit_eV": 0.3}, "ground_state": {"method": "r²SCAN+rVV10", "program": "dft", "energy_above_hull_meV_per_atom": 56, "band_gap_eV": 0.11, "band_gap_with_spin_orbit_eV": 0.0, "magnetic_order": "none"}, "notes_on_the_results": {"notes": ["In so narrow a gap the coupling may have inverted the bands, which this calculation doesn't check."]}, "run_times": {"this_property": ["HSE06 single point with band energies, 2 runs (8 atoms, 75 k-points): 21 s (bands at 3 k-points) and 26 s (bands at 4 k-points) on 16 vCPUs (Intel Xeon).", "HSE06+SOC single point (8 atoms, 75 k-points): 3.0 min on 16 vCPUs (Intel Xeon).", "HSE06+SOC single point with band energies, 2 runs (8 atoms, 75 k-points, bands at 3 k-points): 3.2 to 3.9 min each on 32 vCPUs (Intel Xeon).", "Together these used 4.8 vCPU-hours."]}}